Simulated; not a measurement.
{"formula": "PbV6O11", "space_group": "C2/m", "property": "orbital make-up of the electronic states", "method": {"name": "r²SCAN+U (U = 1 eV on V), with Löwdin's projections of the states", "program": "our DFT code", "known_error": "In our tests on eleven compounds of Cr to Ni, VASP's U, which acts on other orbitals than our DFT code's, gave the d states 1 to 9 points more of the valence edge, in one made the lowest empty state another band's, and moved the d states' centre up by up to 0.4 eV and the anion's p down by up to 0.6 in the five where those were compared, while another choice of orbitals often changes a share by 10 to 60% of itself."}, "notes": ["Our DFT code projects the states on free atoms' orbitals, made orthogonal by Löwdin's method, and our own script averages over energy, so counts and shares are approximate.", "A shell's centre is the mean energy of the middle 80% of its filled states, over all its element's atoms, and its marks are the means around their 10% and 90% points. Its count includes its share of the bonds, so a formally empty shell has one too.", "What a shell has below the lowest energy that is counted, as in the 2s bands of N, O and F, is left out, so its count can be short.", "Energies are from the Fermi level, and states are counted down to −12 eV, or −17 for Pb 6s. A shell may have gaps between its marks, so its centre is a mean and needn't be a level. Weight in a distant band can pull a mark far out, and the centre too.", "The U lowers the filled states of the shell that it acts on and raises the empty ones, so these figures depend on its size.", "Densities of states are of both spins, and are converged to about 5%, except beside narrow peaks and in dips. Those at the Fermi level are averaged over about 0.1 eV, so beside a steep edge they take in its tail.", "The rest of the states lies in shells that aren't named, such as most elements' outer s, or in no orbital, as between the atoms. Most metals' empty p shells aren't projected on, so their neighbours' counts and shares take in part of that weight.", "These states are calculated without spin–orbit coupling, which would split Pb 6p.", "The remaining notes are on the crystal's structure and ground state.", "r²SCAN+U can choose the wrong magnetic order, or give one to a crystal that really has none.", "With a U, an order of the d orbitals can distort a crystal far more than it really does."], "caution": "The crystal's structure or ground state is in some doubt; see the notes after the results.", "structure": {"cell": {"a": 10.124, "b": 5.8, "c": 13.184, "beta": 90.24}, "sites": [["Pb", "4i", 0.1833, 0, 0.2494], ["V", "2a", 0, 0, 0], ["V", "2c", 0, 0, 0.5], ["V", "4e", 0.25, 0.25, 0], ["V", "4f", 0.25, 0.25, 0.5], ["V", "4i", 0.1636, 0, 0.7498], ["V", "4i", 0.4954, 0, 0.8531], ["V", "4i", 0.4968, 0, 0.6468], ["O", "4i", 0.1614, 0, 0.5852], ["O", "4i", 0.1712, 0, 0.915], ["O", "4i", 0.3241, 0, 0.4204], ["O", "4i", 0.3261, 0, 0.078], ["O", "4i", 0.3461, 0, 0.7484], ["O", "8j", 0.0752, 0.2837, 0.7509], ["O", "8j", 0.0847, 0.2375, 0.4215], ["O", "8j", 0.0894, 0.242, 0.0796]], "relaxed_in": "r²SCAN+U (U = 1 eV on V)", "starting_structure": "a calculated one from the Materials Project"}, "values": {"filled_shells": {"Pb 6s": {"electrons_per_atom": 1.9, "centre_eV": -7.73, "lower_mark_eV": -9.2, "upper_mark_eV": -3.0}, "Pb 6p": {"electrons_per_atom": 0.9, "centre_eV": -5.18, "lower_mark_eV": -6.7, "upper_mark_eV": -2.4}, "V 3d": {"electrons_per_atom": 3.0, "centre_eV": -3.24, "lower_mark_eV": -6.6, "upper_mark_eV": -0.4}, "O 2p": {"electrons_per_atom": 5.0, "centre_eV": -4.76, "lower_mark_eV": -6.6, "upper_mark_eV": -2.9}}, "states_at_the_fermi_level_per_eV_per_atom": 0.073, "mean_states_per_eV_per_atom_in_ranges_from_the_fermi_level": {"−1.5 to 0 eV": 0.35, "−0.3 to 0 eV": 0.2, "0 to 0.3 eV": 0.19, "0 to 1.5 eV": 0.3}, "shares_at_the_fermi_level_percent": {"V 3d": 76, "O 2p": 21, "the rest": 2}, "states_at_the_fermi_level_per_eV_per_atom_of_its_element": {"Pb 6s": 0.0, "Pb 6p": 0.006, "V 3d": 0.17, "O 2p": 0.026}}, "ground_state": {"method": "r²SCAN+U", "program": "our DFT code", "energy_above_hull_meV_per_atom": 10, "magnetic_order": "ferromagnetic"}, "notes_on_the_results": {"notes": ["Within 1.5 eV of the Fermi level the density of states, per eV and atom and averaged over about 0.1 eV, is highest (0.55) at −0.45 eV. It stays above half of that from −1.13 to −0.23 eV. Within 1.5 eV of the Fermi level it is lowest (0.073) at the Fermi level.", "The remaining notes are on the crystal's structure and ground state.", "The crystal's relaxation began in space group P6_3/mmc with 36 atoms in the primitive cell, and didn't keep that symmetry.", "The electrons with a U may settle in several states, and this is the lowest that a search found in this cell.", "The crystal comes out as a metal with its U, which suits insulators: a U favours moments, and an order of charges or orbitals that would open a gap can be missed."]}, "run_times": {"this_property": ["Our DFT code, r²SCAN+U single point with density of states (36 atoms, 147 k-points, 845-point k-mesh for the density of states, spin-polarised): 6.0 min on 16 vCPUs (AMD EPYC)."]}}